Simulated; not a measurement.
{"formula": "KNbS2", "space_group": "P6_3/mmc", "property": "quasiparticle band gap", "method": {"name": "G₀W₀ from r²SCAN, without phonons or spin–orbit coupling, but for the values that name the coupling", "program": "dft", "known_error": "In our tests on nine chalcogenides, nitrides and silicides of early transition metals, G₀W₀ from r²SCAN missed the measured gap by 0.15 eV on average, and was usually too wide."}, "notes": ["For the gap with spin–orbit coupling, each band edge is moved as the coupling moves it in r²SCAN.", "The DFT code gives the quasiparticle levels, and our own scripts extrapolate them in plane waves and k-points and interpolate them onto a denser mesh of k-points.", "Coordinates of k are in the reciprocal axes of the conventional cell."], "structure": {"cell": {"a": 3.463, "c": 15.542}, "sites": [["K", "2a", 0, 0, 0], ["Nb", "2b", 0, 0, 0.25], ["S", "4f", "1/3", "2/3", 0.1512]], "relaxed_in": "r²SCAN", "starting_structure": "a calculated one from the Materials Project"}, "values": {"band_gap_eV": 1.37, "gap_type": "indirect", "valence_top_at": "Γ", "conduction_bottom_at": "near k = (0.14, 0.12, 0)", "least_direct_gap_eV": 1.75, "least_direct_gap_at": "K", "numerical_error_eV": 0.08, "quasiparticle_weight_at_valence_top": 0.74, "quasiparticle_weight_at_conduction_bottom": 0.76, "gap_between_the_same_states_in_r²SCAN_eV": 0.99, "gap_between_the_same_states_with_bare_exchange_eV": 5.1, "band_gap_with_spin_orbit_eV": 1.37, "least_direct_gap_with_spin_orbit_eV": 1.69}, "ground_state": {"method": "r²SCAN", "program": "dft", "energy_above_hull_meV_per_atom": 0, "band_gap_eV": 0.99, "magnetic_order": "none"}, "notes_on_the_results": {"notes": ["On 98 k-points, with the screening and the empty bands cut off at 100 eV, G₀W₀'s gap is an unconverged 1.22 eV. Extrapolating the mesh, from 54 and 98 points, changes that by +0.05 eV. Extrapolating the basis, by runs with harder PAW files and cutoffs of up to 260 eV on a coarser mesh, and by a remainder that is fitted to higher cutoffs in small cells, changes it by +0.10 eV. An edge lies between the mesh's points, where the correction is interpolated. The numerical error is about ±0.08 eV, mostly from the basis.", "Spin–orbit coupling changes r²SCAN's gap by under 0.02 eV."]}, "run_times": {"this_property": ["G₀W₀@r²SCAN quasiparticle energies with their ground state, 5 runs (8 atoms): from 11 s (9 k-points, 401 bands, 100 eV screening cutoff) to 1.8 min (9 k-points, 1,571 bands, 260 eV screening cutoff) on 4 vCPUs (Intel Xeon), summing to 3.4 min.", "G₀W₀@r²SCAN quasiparticle energies with their ground state (8 atoms, 98 k-points, 401 bands, 100 eV screening cutoff): 14 s on 16 vCPUs (AMD EPYC).", "r²SCAN single point with band energies, 2 runs (8 atoms, 98 k-points): 8 s (bands at 2 k-points) and 13 s (bands at 24 k-points) on 4 vCPUs (Intel Xeon).", "r²SCAN+SOC single point with band energies (8 atoms, 98 k-points, with a search for the band edges over many further k-points): 7 s on 16 vCPUs (AMD EPYC).", "Together these used 21 vCPU-minutes."]}}